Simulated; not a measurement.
{"formula": "Rb3Sc2InS6", "space_group": "C2/m", "property": "spin–orbit splittings at the band edges", "method": {"name": "r²SCAN with spin–orbit coupling", "program": "dft", "known_error": "In our tests on 11 semiconductors with no atom heavier than tellurium, r²SCAN's split-off energies were typically 5% under the measured ones (in Carrier and Wei, arXiv:cond-mat/0403409), while its gaps are usually too narrow, and its spin splittings have had only one test against measurement (Sakano et al., arXiv:1205.3005)."}, "notes": ["The bands, and so the gap, were made self-consistent with spin–orbit coupling, with no atom moved.", "The crystal has an inversion, which with time reversal keeps every level twofold, so no band's spins are split.", "Coordinates of k are in the reciprocal axes of the conventional cell.", "The remaining notes are on the crystal's structure and ground state.", "The gap in r²SCAN+rVV10 is typically 20 to 30% too narrow, by our tests."], "structure": {"cell": {"a": 6.686, "b": 11.58, "c": 7.88, "beta": 106.42}, "sites": [["Rb", "2a", 0, 0, 0], ["Rb", "4g", 0, 0.3346, 0], ["Sc", "4h", 0, 0.1668, 0.5], ["In", "2d", 0, 0.5, 0.5], ["S", "4i", 0.2241, 0, 0.6855], ["S", "8j", 0.231, 0.3311, 0.6861]], "relaxed_in": "r²SCAN+rVV10", "starting_structure": "a calculated one from the Alexandria database"}, "values": {"r²SCAN_gap_without_the_coupling_eV": 2.15, "r²SCAN_gap_with_the_coupling_eV": 2.12, "valence_top_at": "Γ", "conduction_bottom_at": "near k = (0.68, 0, −0.11)", "valence_spin_splitting_meV": 0, "valence_spin_splitting_coefficient_α_eV_Å": 0, "conduction_spin_splitting_meV": 0, "conduction_spin_splitting_coefficient_α_eV_Å": 0}, "ground_state": {"method": "r²SCAN+rVV10", "program": "dft", "energy_above_hull_meV_per_atom": 35, "magnetic_order": "none"}, "notes_on_the_results": {"notes": ["Without the coupling, neither edge is a threefold level that lies clear of the other bands, so no split-off energy is given."]}, "run_times": {"this_property": ["r²SCAN single point (12 atoms, 32 k-points): 6 s on 4 vCPUs (AMD EPYC).", "r²SCAN single point (12 atoms, 180 k-points): 8 s on 16 vCPUs (Intel Xeon).", "r²SCAN single point with band energies (12 atoms, 32 k-points, bands at 77 k-points): 8 s on 16 vCPUs (Intel Xeon).", "r²SCAN single point with band energies, 3 runs (12 atoms, 32 k-points): from 7 s (bands at 10 k-points) to 22 s (bands at 47 k-points) on 4 vCPUs, summing to 45 s.", "r²SCAN+SOC single point with band energies (12 atoms, 32 k-points, with a search for the band edges over many further k-points): 8 s on 16 vCPUs (AMD EPYC).", "Together these used 9.8 vCPU-minutes."]}}